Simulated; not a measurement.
{"formula": "TlCrBr2F", "space_group": "P4/mmm", "property": "relaxed structure and formation energy", "method": {"name": "r²SCAN+U+rVV10 (U = 1 eV on Cr)", "program": "our DFT code", "known_error": "On oxides and halides with a U in our tests, it missed measured formation enthalpies by 0.03 eV per atom and volumes by 2% on average. Its competing phases and elements may have used any of our builds. Put on one zero, their energies agreed within 0.13 meV per atom in nine of ten, but about one magnetic run in fifty ended in another state."}, "notes": ["A learned potential took the relaxation's first steps, and DFT finished it. No distortion of lower symmetry was looked for, except any that an order of spins or orbitals brings, so the crystal may be unstable against one.", "The values with spin–orbit coupling rest on a further run, with no atom moved and the spins started along c. All the others leave it out. In our tests on six compounds, our DFT code and VASP differed by 0.01 eV per atom on average in the coupling's effect on the formation energy.", "The hull is built from a list of measured and predicted phases of these elements, in the same method. Most of those were relaxed by a learned potential and then loosely by DFT, which in a few left the potential's cell as it was.", "The energies of the metals with a U, and of O₂, F₂ and Cl₂, each have a shift that is fitted to measured formation enthalpies.", "In our tests on fluorides of Cr and Co, the method favoured the metal's higher valence by about 0.2 eV per metal atom, which bears on the energy above the hull.", "The formation energy is relative to hcp Tl, Cr's fitted energy, solid Br₂ and F₂'s fitted energy.", "Our list of phases has no other structure of this formula, so none was compared.", "r²SCAN+U+rVV10 can choose the wrong magnetic order, or give one to a crystal that really has none."], "caution": "Some of these results are doubtful; see the notes after them.", "structure": {"cell": {"a": 5.475, "c": 3.914}, "sites": [["Tl", "1a", 0, 0, 0], ["Cr", "1d", 0.5, 0.5, 0.5], ["Br", "2e", 0, 0.5, 0.5], ["F", "1c", 0.5, 0.5, 0]], "relaxed_in": "r²SCAN+U+rVV10 (U = 1 eV on Cr)", "before_relaxation": {"source": "a calculated one from the Alexandria database", "space_group": "P4/mmm", "cell": {"a": 5.603, "c": 4.021}, "sites": [["Tl", "1a", 0, 0, 0], ["Cr", "1d", 0.5, 0.5, 0.5], ["Br", "2e", 0, 0.5, 0.5], ["F", "1c", 0.5, 0.5, 0]]}}, "values": {"formation_energy_eV_per_atom": -1.478, "energy_above_hull_meV_per_atom": 10, "band_gap_eV": 0.0, "states_at_fermi_level_per_eV_per_atom": 0.08, "unenhanced_sommerfeld_coefficient_mJ_per_K2_per_mol_of_atoms": 0.2, "density_g_per_cm3": 6.16, "volume_Å3_per_atom": 23.46, "magnetic_order": "antiferromagnetic", "kind_of_order_is_decided_in_this_method": true, "net_moment_μB_per_formula_unit": 0.0, "formation_energy_with_spin_orbit_eV_per_atom": -1.441, "band_gap_with_spin_orbit_eV": 0.0, "states_at_fermi_level_with_spin_orbit_per_eV_per_atom": 0.09, "dimensions_of_bonding": 3, "is_polar": false, "nearest_neighbours_Å": {"Cr–F": 1.96, "Cr–Br": 2.74, "Tl–Br": 3.36}, "neighbours": {"Tl": "8 Br at 3.36 Å [TlBr₈ cube]", "Cr": "2 F at 1.96 Å (180° apart) and 4 Br at 2.74 Å [CrF₂Br₄ octahedron]", "Br": "2 Cr at 2.74 Å (180° apart) and 4 Tl at 3.36 Å", "F": "2 Cr at 1.96 Å (180° apart)"}, "shortest_distances_of_other_pairs_Å": {"Tl–Tl": 3.91, "Cr–Cr": 3.91}, "lowest_mixture_of_other_formulas": [{"formula": "Tl4CrBr6", "space_group": "Cccm", "share_of_atoms": 0.55, "formation_energy_eV_per_atom": -0.965, "structure_is_by_analogy": true}, {"formula": "CrF3", "space_group": "R-3c", "share_of_atoms": 0.267, "formation_energy_eV_per_atom": -3.045, "structure_is_from": "the Materials Project"}, {"formula": "CrBr2", "space_group": "C2/m", "share_of_atoms": 0.15, "formation_energy_eV_per_atom": -0.964, "structure_is_from": "the Materials Project"}, {"formula": "Cr", "share_of_atoms": 0.033}], "energy_above_that_mixture_meV_per_atom": 10}, "notes_on_the_results": {"notes": ["The states at the Fermi level are averaged over about 0.1 eV. Its bands overlap so little that this average may be what gives it most of them, so they and the Sommerfeld coefficient are only rough.", "Through its 8 Br, Tl shares faces with 2 Tl, edges with 4 Tl and 8 Cr, and corners with 8 Tl. Through its 4 Br and 2 F, Cr shares edges with 8 Tl, and corners with 6 Cr (Cr–F/Br–Cr 180°).", "The lowest calculated mixture of competing phases rests on the fitted energy of Cr, with which that metal's compounds are usually off by 0.1 eV for each of its atoms, and seldom by over 0.3. Alloys and other metal-rich compounds of Cr are left out in r²SCAN+U+rVV10, and one of them might lower the mixture.", "The Cr ions lie on a symmetry axis and, by a rough count from the net moment, may have their d level partly filled, and no run started from a Jahn–Teller distortion that alternates from ion to ion. So r²SCAN+U+rVV10 could have missed a gap that needs such a distortion, or an order of the orbitals or charges.", "Occupations of the d shells' natural orbitals, out of 1 for each spin, with U = 1 eV on Cr: Cr, majority 0.99 × 3, 0.96, 0.22 and minority 0.13, 0.09, 0.05 × 2, 0.03.", "The electrons with a U may settle in several states, and this is the lowest that a search found in this cell.", "It has no gap, as the valence and conduction bands overlap, by at least 0.18 eV.", "With spin–orbit coupling it has no gap, as the valence and conduction bands overlap by at least 0.22 eV. Without it there is none, as they overlap by at least 0.18 eV. The two overlaps come from different k-points, so a change in them needn't all be the coupling's.", "The crystal comes out as a metal with its U, which suits insulators: a U favours moments, and an order of charges or orbitals that would open a gap can be missed."]}, "run_times": {"relaxation_and_ground_state": ["The learned potential PET-OMat, first guess at the structure, which DFT may not use (5 atoms): 13 s on 4 vCPUs (Intel Xeon).", "Our DFT code, r²SCAN+U+rVV10 single point, 12 runs (spin-polarised): from 8 s (5 atoms, 180 k-points, light settings) to 16 s (10 atoms, 36 k-points, light settings) on 4 vCPUs, summing to 2.3 min.", "Our DFT code, r²SCAN+U+rVV10 search for the lowest filling of the orbitals, 2 runs (spin-polarised, light settings): 12 s (5 atoms, 36 k-points) and 14 s (10 atoms, 18 k-points) on 4 vCPUs (Intel Xeon).", "Our DFT code, r²SCAN+U+rVV10 relaxation, 3 runs (spin-polarised): from 14 s (5 atoms, 300 k-points, 6 steps) to 31 s (5 atoms, 784 k-points, 5 steps) on 16 vCPUs (Intel Xeon), summing to 71 s.", "Our DFT code, r²SCAN+U+rVV10 single point with band energies, 3 runs (10 atoms, 392 k-points, spin-polarised): from 11 s (bands at 13 k-points) to 25 s (bands at 298 k-points) on 16 vCPUs (Intel Xeon), summing to 49 s.", "Our DFT code, r²SCAN+U+rVV10 single point with density of states (10 atoms, 72 k-points, 576-point k-mesh for the density of states, spin-polarised): 9 s on 16 vCPUs (Intel Xeon).", "Our DFT code, r²SCAN+U+rVV10+SOC single point with density of states (10 atoms, 72 k-points, 576-point k-mesh for the density of states): 36 s on 16 vCPUs (Intel Xeon).", "Our DFT code, r²SCAN+U+rVV10+SOC single point with band energies (10 atoms, 72 k-points, bands at 12 k-points): 24 s on 16 vCPUs (Intel Xeon).", "Together these used 62 vCPU-minutes."]}}